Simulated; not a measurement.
{"formula": "Sr2AuGa3Al4", "space_group": "P-4m2", "property": "orbital make-up of the electronic states", "method": {"name": "r²SCAN, with Löwdin's projections of the states", "program": "our DFT code", "known_error": "In our tests on 61 crystals, our DFT code and VASP agreed within 0.05 eV on a centre and 1 point on a share nine times in ten, but another choice of orbitals often changes a share by 10 to 60% of itself, and typically moves a centre by 0.1 eV, or by 0.3 for an early metal's d and 0.7 for a metal's p."}, "notes": ["Our DFT code projects the states on free atoms' orbitals, made orthogonal by Löwdin's method, and our own script averages over energy, so counts and shares are approximate.", "A shell's centre is the mean energy of the middle 80% of its filled states, over all its element's atoms, and its marks are the means around their 10% and 90% points. Its count includes its share of the bonds, so a formally empty shell has one too.", "Energies are from the Fermi level, and states are counted down to −12 eV, or −17 for Ga 4s, Ga 4p and Al 3p. A shell may have gaps between its marks, so its centre is a mean and needn't be a level. Weight in a distant band can pull a mark far out, and the centre too.", "Densities of states are of both spins, and are converged to about 5%, except beside narrow peaks and in dips. Those at the Fermi level are averaged over about 0.1 eV, so beside a steep edge they take in its tail.", "The rest of the states lies in shells that aren't named, such as most elements' outer s, or in no orbital, as between the atoms. Most metals' empty p shells aren't projected on, so their neighbours' counts and shares take in part of that weight.", "The empty d shell of Sr is projected on for the shares, and not for the counts.", "The d shell of Sr is wide enough to take in part of the neighbours' states, so its weight at the Fermi level can be too high.", "These states are calculated without spin–orbit coupling, which would split Au 5d."], "values": {"filled_shells": {"Au 5d": {"electrons_per_atom": 9.6, "centre_eV": -5.33, "lower_mark_eV": -6.3, "upper_mark_eV": -3.8}, "Ga 4s": {"electrons_per_atom": 1.1, "centre_eV": -6.79, "lower_mark_eV": -9.3, "upper_mark_eV": -2.6}, "Ga 4p": {"electrons_per_atom": 2.6, "centre_eV": -2.96, "lower_mark_eV": -6.6, "upper_mark_eV": -0.7}, "Al 3p": {"electrons_per_atom": 2.3, "centre_eV": -3.36, "lower_mark_eV": -8.0, "upper_mark_eV": -0.7}}, "states_at_the_fermi_level_per_eV_per_atom": 0.25, "mean_states_per_eV_per_atom_in_ranges_from_the_fermi_level": {"−1.5 to 0 eV": 0.37, "−0.3 to 0 eV": 0.31, "0 to 0.3 eV": 0.25, "0 to 1.5 eV": 0.3}, "shares_at_the_fermi_level_percent": {"Al 3p": 34, "Ga 4p": 26, "Sr 4d": 22, "Au 5d": 4, "Ga 4s": 2, "the rest": 13}, "states_at_the_fermi_level_per_eV_per_atom_of_its_element": {"Sr 4d": 0.27, "Au 5d": 0.09, "Ga 4s": 0.017, "Ga 4p": 0.22, "Al 3p": 0.21}}, "structure": {"cell": {"a": 4.355, "c": 11.093}, "sites": [["Sr", "2g", 0, 0.5, 0.2467], ["Au", "1a", 0, 0, 0], ["Ga", "1b", 0.5, 0.5, 0], ["Ga", "2g", 0, 0.5, 0.6378], ["Al", "1c", 0.5, 0.5, 0.5], ["Al", "1d", 0, 0, 0.5], ["Al", "2g", 0, 0.5, 0.8714]], "relaxed_in": "r²SCAN", "starting_structure": "a calculated one from the Alexandria database"}, "ground_state": {"method": "r²SCAN", "program": "our DFT code", "energy_above_hull_meV_per_atom": 30, "magnetic_order": "none"}, "notes_on_the_results": {"notes": ["Within 1.5 eV of the Fermi level the density of states, per eV and atom and averaged over about 0.1 eV, is highest (0.51) at −1.00 eV. Within 1.5 eV of the Fermi level it is lowest (0.20) at +0.35 eV."]}, "run_times": {"this_property": ["Our DFT code, r²SCAN single point with density of states, 2 runs (10 atoms, 256 k-points, 1,350-point k-mesh for the density of states): 23 to 25 s each on 16 vCPUs (AMD EPYC).", "Of these, the runs added for the analysis of the shells (methods run: r²SCAN) used 6.7 vCPU-minutes.", "Of these, the runs added for the analysis of the Fermi level (methods run: r²SCAN) used 6.1 vCPU-minutes.", "A calculation may also rest on runs that weren't added for it."]}}